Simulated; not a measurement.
{"material": "amorphous Dy₀.₆Al₀.₄O₁.₅ on monolayer WS₂", "family": "amorphous insulators on monolayer channels", "design": {"channel": "WS2", "host": "Dy", "guest": "Al", "share": 0.4, "nitrogen": 0}, "what": "one periodic stack of amorphous Dy₀.₆Al₀.₄O₁.₅ and monolayer WS₂, with two interfaces", "formula": "Al19Dy29W12H8O76S24", "method": "A stack is periodic, with one perfect trigonal prismatic sheet of 12 formula units between the two faces of a film of the insulator. The film was melted and quenched alone by the learned potential PET-MAD, with every mass set to 25 u, and four hydrogens on each face, which extra anions balance (two H₂O in an oxide). Restraints kept it within 21 Å, the anions apart, and each hydrogen on an anion near its face. That potential, with D3's dispersion, laid the sheet on the film and set the stack's height. Then r²SCAN+rVV10 relaxed its atoms for up to about eight steps at Γ, and r²SCAN at one other k-point lined up the sheet and the film's middle by the potentials at their atoms. The insulator's edges are medians over 6 cells of the glass alone, which PET-MAD quenched and r²SCAN relaxed. They are from PBE0 with 1/ε∞ of exact exchange, in one snapshot of PET-MAD's zero-point and 300 K vibrations. The sheet is cut from the 2H crystal, as r²SCAN+rVV10 relaxes that. Its edges are the free sheet's in HSE06, each moved as spin–orbit coupling moves r²SCAN's. The code is our DFT code, but for the crystal, the spin–orbit shifts and the glass's ε∞, which are VASP's.", "check_against_measurements": {"summary": "This method failed its check, against 20 barriers for holes by photoemission on MoS₂ and WS₂ of one or more layers. A change of insulator was 1.31 eV off (root mean square), where 0.5 was allowed and predicting no change gives 1.28. The values were 1.0 eV off, and the worst, one each of TiO₂ and ZnO, 2.5 eV. Three changes of channel on silica were 0.95 eV off, against 0.57. Six conduction edges by internal photoemission were from 0.4 eV too low to 1.4 eV too high. These figures are from before hydrogen was tethered to the anions in the melt. The channel's gap, which the barrier for electrons subtracts, is unchecked, as are the density, the permittivity and the bonds.", "properties": {}}, "known_limit": "Where our DFT code holds a lanthanide's 4f shell in the core, it uses pslibrary's PAW files with an added f projector. That projector was set by agreement with VASP, so a repeat in VASP isn't wholly independent.", "caveats": ["The barriers rest on the dipoles of the film's faces, which the potential and the assumed amount of hydrogen set, and the standard errors leave that out. The potential feels no long-range field, and nothing keeps a film unpolarised. So a stack's barriers are for the film's middle, between faces whose own can differ by 2 eV. An insulator that is grown on a sheet may meet it quite differently, and its screening of the sheet's gap isn't included.", "A stack has a gap if r²SCAN gives it over 0.3 eV at its one k-point. The others are averaged in, and the mean is unsound if they are the majority.", "The learned potential treated Dy as Y. DFT has Dy with its 4f shell in the core, so the edges leave out any 4f levels.", "By our own rule, a cell is partly crystallised if its cations' strongest Bragg peak is over half a perfect crystal's. Glassy ones have 0.15 to 0.4 of it, and some lie between.", "The hybrid's gaps of these glasses can miss those of real films by about 2 eV either way. Silica's is 9.9 eV against a measured 8.9 (Afanas'ev and Stesmans, 2000).", "The quick quench leaves defects in some films, such as molecules of water, or silicon with under four anions."], "this_stack": {"electron_barrier_ev": 2.597, "hole_barrier_ev": 1.568, "r2scan_gap_at_one_k_point_ev": 2.352}, "mean_of_all_stacks": {"electron_barrier_ev": 2.93, "hole_barrier_ev": 1.237, "percent_with_a_gap": 100.0}, "partly_crystallised": false, "strongest_bragg_peak_of_the_cations": 0.175, "closest_pair_across_without_hydrogen": {"atoms": "S–O", "angstrom": 2.88}, "hydrogens_on_no_anion": 0, "oxygens_with_two_or_more_hydrogens": 0, "quench_ps": 13.8, "structure_from_learned_potential": {"lattice_angstrom": [[10.97, 0.0, 0.0], [-5.485, 9.5, 0.0], [0.0, 0.0, 24.301]], "sites_fractional": [["W", 0.162, 0.6948, 0.0568], ["S", 0.8298, 0.3611, 0.9922], ["S", 0.8293, 0.3623, 0.1201], ["W", 0.3281, 0.0269, 0.0572], ["S", 0.996, 0.6971, 0.993], ["S", 0.9956, 0.694, 0.121], ["W", 0.1623, 0.1941, 0.0588], ["S", 0.8286, 0.8645, 0.9951], ["S", 0.8281, 0.8581, 0.1232], ["W", 0.3283, 0.5269, 0.0575], ["S", 0.9924, 0.1899, 0.996], ["S", 0.9966, 0.1969, 0.1237], ["W", 0.4944, 0.8611, 0.0586], ["S", 0.1616, 0.5265, 0.9926], ["S", 0.1619, 0.5285, 0.1213], ["W", 0.4954, 0.3607, 0.0568], ["S", 0.1609, 0.0283, 0.9935], ["S", 0.1629, 0.0274, 0.1226], ["W", 0.6611, 0.6946, 0.0575], ["S", 0.3273, 0.3597, 0.9933], ["S", 0.3309, 0.3621, 0.1219], ["W", 0.8271, 0.0276, 0.0606], ["S", 0.4945, 0.6961, 0.9945], ["S", 0.4943, 0.6931, 0.1222], ["W", 0.6615, 0.1938, 0.0568], ["S", 0.3294, 0.8609, 0.9931], ["S", 0.3271, 0.8605, 0.122], ["W", 0.8293, 0.5291, 0.0564], ["S", 0.4949, 0.1937, 0.9923], ["S", 0.4949, 0.1942, 0.1204], ["W", 0.9962, 0.8617, 0.0579], ["S", 0.6628, 0.529, 0.9928], ["S", 0.6619, 0.5288, 0.12], ["W", 0.9956, 0.3609, 0.0577], ["S", 0.6623, 0.0256, 0.9944], ["S", 0.6597, 0.0293, 0.1232], ["Al", 0.2636, 0.9435, 0.6189], ["O", 0.84, 0.8512, 0.5926], ["O", 0.0786, 0.2483, 0.8803], ["Dy", 0.1332, 0.1437, 0.537], ["Dy", 0.5257, 0.415, 0.7584], ["O", 0.0269, 0.567, 0.3308], ["Dy", 0.5363, 0.0508, 0.6859], ["Al", 0.1996, 0.4504, 0.7518], ["O", 0.2528, 0.0748, 0.4864], ["O", 0.8456, 0.7802, 0.3263], ["Dy", 0.8626, 0.3276, 0.7059], ["O", 0.5162, 0.8514, 0.7119], ["Dy", 0.7997, 0.0318, 0.6009], ["O", 0.2788, 0.7115, 0.3579], ["O", 0.3893, 0.6131, 0.4869], ["O", 0.6935, 0.8257, 0.8236], ["Dy", 0.0246, 0.633, 0.57], ["O", 0.0614, 0.6426, 0.8703], ["O", 0.2782, 0.1253, 0.6175], ["O", 0.8611, 0.9921, 0.2601], ["O", 0.6064, 0.46, 0.4263], ["O", 0.1574, 0.8556, 0.28], ["O", 0.4764, 0.1954, 0.7228], ["O", 0.1875, 0.679, 0.505], ["Dy", 0.666, 0.1581, 0.3387], ["O", 0.3792, 0.4962, 0.7521], ["O", 0.9785, 0.9614, 0.687], ["O", 0.2792, 0.7958, 0.7867], ["O", 0.374, 0.5714, 0.5953], ["O", 0.0356, 0.1717, 0.611], ["O", 0.6236, 0.5751, 0.5442], ["Dy", 0.0019, 0.2234, 0.2828], ["O", 0.4529, 0.919, 0.4688], ["O", 0.8118, 0.1704, 0.5382], ["Dy", 0.8304, 0.8127, 0.7515], ["Al", 0.4425, 0.5252, 0.5371], ["Dy", 0.829, 0.9476, 0.3724], ["O", 0.3798, 0.7232, 0.8707], ["O", 0.7079, 0.5742, 0.8066], ["Dy", 0.4543, 0.6443, 0.6806], ["O", 0.968, 0.4304, 0.6205], ["O", 0.5151, 0.059, 0.8265], ["Dy", 0.9276, 0.2457, 0.4604], ["O", 0.9913, 0.5191, 0.7504], ["Dy", 0.7389, 0.4763, 0.4927], ["O", 0.2734, 0.9474, 0.6933], ["O", 0.5582, 0.2352, 0.4938], ["Dy", 0.9142, 0.024, 0.8659], ["Al", 0.1991, 0.5266, 0.4844], ["O", 0.7378, 0.4526, 0.7172], ["Dy", 0.2918, 0.0662, 0.3269], ["Dy", 0.9726, 0.3807, 0.871], ["O", 0.4426, 0.0179, 0.5956], ["O", 0.9178, 0.7029, 0.4987], ["O", 0.5338, 0.5912, 0.8907], ["O", 0.9059, 0.4312, 0.5138], ["O", 0.9344, 0.1736, 0.364], ["Al", 0.6956, 0.6814, 0.8576], ["Al", 0.8445, 0.5326, 0.7784], ["O", 0.1446, 0.9551, 0.8508], ["Al", 0.055, 0.1235, 0.7254], ["O", 0.6319, 0.9431, 0.3499], ["Dy", 0.4112, 0.8073, 0.5494], ["Al", 0.5716, 0.3423, 0.2741], ["Al", 0.695, 0.1845, 0.818], ["O", 0.2226, 0.5601, 0.6939], ["O", 0.856, 0.3044, 0.2771], ["Dy", 0.4047, 0.2683, 0.4393], ["Dy", 0.6502, 0.5902, 0.3575], ["O", 0.7914, 0.3722, 0.8224], ["O", 0.2291, 0.757, 0.6155], ["Dy", 0.1473, 0.3981, 0.6191], ["O", 0.2911, 0.2527, 0.3625], ["O", 0.4924, 0.1613, 0.284], ["O", 0.6827, 0.7704, 0.4225], ["O", 0.4867, 0.4368, 0.2871], ["Dy", 0.3124, 0.0457, 0.7924], ["O", 0.9443, 0.6955, 0.6497], ["Dy", 0.9648, 0.8439, 0.2534], ["Al", 0.1489, 0.7537, 0.3367], ["O", 0.1183, 0.4556, 0.4213], ["Al", 0.3439, 0.4142, 0.3282], ["Al", 0.9796, 0.8663, 0.6286], ["O", 0.8061, 0.1545, 0.8631], ["O", 0.3664, 0.3401, 0.5256], ["O", 0.9661, 0.7285, 0.7796], ["O", 0.7094, 0.3908, 0.5841], ["O", 0.4373, 0.5686, 0.3668], ["O", 0.7207, 0.1809, 0.4254], ["O", 0.2327, 0.1785, 0.7353], ["O", 0.7335, 0.1801, 0.638], ["Al", 0.8746, 0.4716, 0.2899], ["Al", 0.0197, 0.7785, 0.8512], ["O", 0.1502, 0.8723, 0.3853], ["Dy", 0.4781, 0.7699, 0.4046], ["O", 0.4197, 0.2695, 0.8302], ["O", 0.659, 0.6692, 0.699], ["Dy", 0.1435, 0.7117, 0.7079], ["Al", 0.3461, 0.2035, 0.6813], ["Al", 0.8209, 0.3127, 0.575], ["O", 0.8715, 0.7816, 0.881], ["O", 0.9421, 0.0358, 0.4782], ["O", 0.1372, 0.1006, 0.2628], ["Al", 0.1614, 0.5265, 0.3555], ["O", 0.7126, 0.1367, 0.7504], ["O", 0.1077, 0.893, 0.577], ["Dy", 0.7673, 0.8015, 0.5085], ["O", 0.1924, 0.4228, 0.3076], ["O", 0.6613, 0.3817, 0.2115], ["O", 0.9504, 0.0356, 0.7825], ["O", 0.131, 0.3697, 0.5244], ["O", 0.7134, 0.4212, 0.3235], ["Al", 0.5485, 0.0994, 0.4522], ["Dy", 0.4775, 0.2407, 0.5724], ["O", 0.6238, 0.8605, 0.5549], ["O", 0.4695, 0.381, 0.6567], ["O", 0.0606, 0.291, 0.7194], ["Dy", 0.5183, 0.8689, 0.8025], ["Dy", 0.1475, 0.8553, 0.4712], ["O", 0.8946, 0.6048, 0.2407], ["Al", 0.2144, 0.6647, 0.8373], ["Dy", 0.705, 0.5495, 0.6403], ["O", 0.1632, 0.4886, 0.8189], ["O", 0.461, 0.1187, 0.3929], ["H", 0.8135, 0.5467, 0.2168], ["H", 0.6824, 0.3101, 0.2009], ["H", 0.1869, 0.1256, 0.2281], ["H", 0.7622, 0.9513, 0.2523], ["H", 0.4115, 0.6593, 0.8837], ["H", 0.4954, 0.4957, 0.9026], ["H", 0.468, 0.272, 0.8635], ["H", 0.1755, 0.2867, 0.8694]]}, "structure_after_r2scan": {"lattice_angstrom": [[10.97, 0.0, 0.0], [-5.485, 9.5, 0.0], [0.0, 0.0, 24.301]], "sites_fractional": [["W", 0.1845, 0.7322, 0.0508], ["S", 0.8528, 0.3993, 0.9856], ["S", 0.8511, 0.3988, 0.1147], ["W", 0.3502, 0.0642, 0.0497], ["S", 0.0184, 0.7334, 0.9866], ["S", 0.0179, 0.7329, 0.1155], ["W", 0.1843, 0.2321, 0.0515], ["S", 0.8511, 0.9011, 0.9864], ["S", 0.8511, 0.8977, 0.1159], ["W", 0.3515, 0.565, 0.0511], ["S", 0.0164, 0.2306, 0.9876], ["S", 0.0177, 0.2324, 0.1166], ["W", 0.5173, 0.8989, 0.0512], ["S", 0.1849, 0.5647, 0.9863], ["S", 0.1848, 0.5658, 0.1156], ["W", 0.5176, 0.3986, 0.0508], ["S", 0.1834, 0.0663, 0.9858], ["S", 0.1852, 0.0649, 0.1154], ["W", 0.6846, 0.7318, 0.0507], ["S", 0.3498, 0.3978, 0.9864], ["S", 0.3518, 0.3987, 0.1159], ["W", 0.8498, 0.0655, 0.0521], ["S", 0.5183, 0.733, 0.9873], ["S", 0.5181, 0.732, 0.1157], ["W", 0.684, 0.2316, 0.0501], ["S", 0.3509, 0.8974, 0.9856], ["S", 0.3503, 0.8991, 0.1154], ["W", 0.8513, 0.5662, 0.0506], ["S", 0.5175, 0.2323, 0.9853], ["S", 0.5152, 0.2296, 0.1139], ["W", 0.0178, 0.8993, 0.0507], ["S", 0.6844, 0.5649, 0.9865], ["S", 0.6844, 0.5659, 0.1153], ["W", 0.0182, 0.3986, 0.0513], ["S", 0.6838, 0.0641, 0.9864], ["S", 0.6829, 0.0663, 0.1161], ["Al", 0.2546, 0.9107, 0.6164], ["O", 0.9041, 0.9103, 0.5717], ["O", 0.0886, 0.2663, 0.8616], ["Dy", 0.0971, 0.1256, 0.5399], ["Dy", 0.5048, 0.3848, 0.7543], ["O", 0.0224, 0.5551, 0.3351], ["Dy", 0.5298, 0.0453, 0.6885], ["Al", 0.2129, 0.4576, 0.7548], ["O", 0.2194, 0.0565, 0.4918], ["O", 0.8465, 0.7727, 0.3369], ["Dy", 0.8621, 0.3071, 0.7125], ["O", 0.5392, 0.8639, 0.7167], ["Dy", 0.7916, 0.0044, 0.6149], ["O", 0.2742, 0.6972, 0.3612], ["O", 0.3876, 0.6005, 0.4941], ["O", 0.7118, 0.8318, 0.8242], ["Dy", 0.018, 0.6046, 0.5717], ["O", 0.0855, 0.6645, 0.8699], ["O", 0.2417, 0.0826, 0.6163], ["O", 0.8502, 0.9778, 0.2682], ["O", 0.5891, 0.4391, 0.4312], ["O", 0.1534, 0.8442, 0.2845], ["O", 0.4452, 0.1558, 0.7359], ["O", 0.1828, 0.6659, 0.5058], ["Dy", 0.6728, 0.1544, 0.3424], ["O", 0.3832, 0.4872, 0.743], ["O", 0.9624, 0.9267, 0.6789], ["O", 0.2868, 0.8218, 0.7882], ["O", 0.3676, 0.545, 0.6022], ["O", 0.0337, 0.1675, 0.6347], ["O", 0.6128, 0.5497, 0.5499], ["Dy", 0.9907, 0.2135, 0.2854], ["O", 0.4736, 0.9091, 0.474], ["O", 0.832, 0.1473, 0.5489], ["Dy", 0.8165, 0.7961, 0.744], ["Al", 0.4309, 0.5017, 0.5426], ["Dy", 0.8304, 0.9449, 0.3823], ["O", 0.4131, 0.7571, 0.8701], ["O", 0.6865, 0.571, 0.7958], ["Dy", 0.4586, 0.6573, 0.6794], ["O", 0.9569, 0.4135, 0.6275], ["O", 0.51, 0.0692, 0.8441], ["Dy", 0.9192, 0.238, 0.4621], ["O", 0.9726, 0.4878, 0.7683], ["Dy", 0.7211, 0.44, 0.4958], ["O", 0.2602, 0.9336, 0.6894], ["O", 0.5316, 0.2085, 0.4961], ["Dy", 0.9331, 0.0445, 0.845], ["Al", 0.1969, 0.513, 0.4888], ["O", 0.73, 0.4267, 0.719], ["Dy", 0.2928, 0.0551, 0.3285], ["Dy", 0.9851, 0.4074, 0.8545], ["O", 0.4348, 0.9978, 0.5965], ["O", 0.8926, 0.6741, 0.5011], ["O", 0.5209, 0.5863, 0.8848], ["O", 0.8943, 0.4025, 0.5185], ["O", 0.9069, 0.1715, 0.3644], ["Al", 0.6872, 0.6697, 0.8539], ["Al", 0.8209, 0.5171, 0.7811], ["O", 0.0921, 0.9517, 0.8438], ["Al", 0.0428, 0.1186, 0.7074], ["O", 0.6288, 0.9368, 0.3567], ["Dy", 0.4087, 0.7913, 0.5518], ["Al", 0.5718, 0.3374, 0.2761], ["Al", 0.6829, 0.1987, 0.8285], ["O", 0.2245, 0.5728, 0.7013], ["O", 0.8523, 0.3007, 0.2754], ["Dy", 0.3834, 0.2456, 0.4432], ["Dy", 0.6438, 0.577, 0.364], ["O", 0.7646, 0.3823, 0.8349], ["O", 0.2296, 0.73, 0.6193], ["Dy", 0.1468, 0.3972, 0.6291], ["O", 0.2824, 0.2364, 0.3639], ["O", 0.4965, 0.1572, 0.2869], ["O", 0.6754, 0.7584, 0.4284], ["O", 0.4829, 0.4271, 0.2911], ["Dy", 0.308, 0.0457, 0.8068], ["O", 0.9151, 0.668, 0.6401], ["Dy", 0.9582, 0.8349, 0.263], ["Al", 0.1459, 0.7423, 0.3413], ["O", 0.1164, 0.4396, 0.4258], ["Al", 0.3384, 0.401, 0.3316], ["Al", 0.9767, 0.8452, 0.6193], ["O", 0.8152, 0.1666, 0.8562], ["O", 0.3492, 0.3199, 0.5284], ["O", 0.9548, 0.7104, 0.7771], ["O", 0.6886, 0.3481, 0.5842], ["O", 0.4303, 0.554, 0.3716], ["O", 0.7148, 0.1887, 0.4309], ["O", 0.2058, 0.1503, 0.7348], ["O", 0.7308, 0.1616, 0.6446], ["Al", 0.8742, 0.4676, 0.2915], ["Al", 0.004, 0.7661, 0.85], ["O", 0.1514, 0.862, 0.3898], ["Dy", 0.4746, 0.7602, 0.4068], ["O", 0.4089, 0.2753, 0.8356], ["O", 0.655, 0.6593, 0.6869], ["Dy", 0.1355, 0.7076, 0.7168], ["Al", 0.3108, 0.1358, 0.6852], ["Al", 0.8142, 0.285, 0.5812], ["O", 0.8479, 0.7208, 0.8845], ["O", 0.9375, 0.0391, 0.4659], ["O", 0.1256, 0.0857, 0.2654], ["Al", 0.156, 0.5126, 0.3595], ["O", 0.6852, 0.1373, 0.7597], ["O", 0.1047, 0.8442, 0.5731], ["Dy", 0.7449, 0.7674, 0.513], ["O", 0.1849, 0.4076, 0.3116], ["O", 0.657, 0.3847, 0.2115], ["O", 0.9084, 0.0339, 0.7589], ["O", 0.1244, 0.3626, 0.5333], ["O", 0.7138, 0.4188, 0.3253], ["Al", 0.54, 0.0846, 0.4538], ["Dy", 0.4462, 0.2111, 0.5746], ["O", 0.6131, 0.8218, 0.5768], ["O", 0.4591, 0.316, 0.6585], ["O", 0.0708, 0.3045, 0.7241], ["Dy", 0.5614, 0.9099, 0.8058], ["Dy", 0.1188, 0.8345, 0.4758], ["O", 0.8943, 0.6029, 0.2428], ["Al", 0.2455, 0.6956, 0.8401], ["Dy", 0.6851, 0.505, 0.6408], ["O", 0.2024, 0.5248, 0.8192], ["O", 0.4486, 0.0982, 0.3959], ["H", 0.8109, 0.5448, 0.2197], ["H", 0.6847, 0.3174, 0.2009], ["H", 0.1785, 0.1141, 0.2314], ["H", 0.7488, 0.9323, 0.2714], ["H", 0.4375, 0.6839, 0.879], ["H", 0.4637, 0.4861, 0.8787], ["H", 0.4772, 0.2851, 0.8631], ["H", 0.1894, 0.3076, 0.8632]]}, "definitions": "The barrier for holes is the channel's valence edge less the insulator's, and that for electrons is the insulator's conduction edge less the channel's. By our own rule, the glass's valence edge passes over one filled level for every 20 anions, which in oxides usually puts it 0.2 to 0.7 eV under the highest, and with nitrogen can put it further. Its conduction edge passes over up to as many empty levels that are spread over fewer than ten atoms.", "run_times": ["r²SCAN and HSE06 on the channel in our DFT code, 2 runs (3 to 12 atoms): 22 to 28 s each on 16 vCPUs (AMD EPYC, Intel Xeon).", "melt, quench and vibrations of the glass with PET-MAD, 6 runs (105 atoms): 849 to 992 s each on 4 vCPUs (Intel Xeon).", "r²SCAN relaxation of the glass in our DFT code, 6 runs (105 atoms): 105 to 225 s each on 16 vCPUs (AMD EPYC).", "levels of the glass in our DFT code, once with HSE06 and twice with dielectric-dependent PBE0, 6 runs (105 atoms): 198 to 584 s each on 16 vCPUs (AMD EPYC, Intel Xeon).", "melt and quench of the film with PET-MAD, 16 runs (132 atoms): 910 to 2,129 s each on 4 vCPUs (AMD EPYC, Intel Xeon).", "relaxation of the sheet on the film with PET-MAD and D3, 16 runs (168 atoms): 279 to 630 s each on 4 vCPUs (AMD EPYC, Intel Xeon).", "r²SCAN+rVV10 relaxation of the stack in our DFT code, 16 runs (168 atoms): 64 to 217 s each on 16 vCPUs (AMD EPYC, Intel Xeon)."]}